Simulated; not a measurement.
{"step": "Hf(NH2)CpCl3* → HfCp(NH)Cl3* + H*", "abbreviations": {"Cp": "cyclopentadienyl, C5H5"}, "face": "HfN(100)", "about": "Part of a network of reactions for the thermal atomic layer deposition of HfN on itself. The slab was cut from the crystal at rev-vdW-DF2's lattice (a = 4.529 Å), and is 6.9 Å thick, with its lowest 50% of atoms held and Hf and N outermost. In rev-vdW-DF2 it had the lowest surface energy of 6 endings with the film's own formula, of 6 low-index faces that aren't polar, each in its smallest cell. In rev-vdW-DF2's tests of this slab with Cl, CO and an adatom, a finer k-mesh than the energies' moved an energy of adsorption by up to 0.02 eV (1.1%), a wider cell (where the site was the same) by 0.01 eV (0.6%), and more held layers by 0.07 eV (3.0%), where the percentages are of those energies' mean size. Its low work function can bring the program's warning of density in the vacuum, but 7.5 Å more vacuum moved the energies of NH₃, NH₂ and Br by at most 0.001 eV (0.1% of their binding). Vibrations are taken on a rigid slab, so by the reduced mass the stretch of a bond to one of its N, other than H's, can be a quarter or more too low.", "method": "Plane-wave PAW DFT in our DFT code. rev-vdW-DF2 made the structures and vibrations, from starts that learned potentials proposed, and r²SCAN+rVV10, optB88-vdW and RPBE are single points on those structures. optB88-vdW is close kin to rev-vdW-DF2, so their agreement shows little, and RPBE has no dispersion, so it binds large fragments too weakly. A star marks what is adsorbed. Each fragment is alone in its cell on a clean face, where a film that grows is crowded and rough. Energies are electronic, with no zero-point energy unless they say so. The slab is Hf60N60, with its lowest 60 atoms held, in a cell of 1.54 nm² by 25 Å, with a dipole correction. Its k-mesh is 2×2 shifted for structures and 3×3 shifted for energies, which are extrapolated from a Gaussian smearing of 0.2 eV. Each energy had a search for lower electronic states. rev-vdW-DF2's also tested for a magnet, and the other methods have spin only where it found one. Wavenumbers are with the slab held still, so by the reduced mass the stretch of a bond to one of its atoms is too low, by up to about half where that atom is much the lighter. Reactants and products are each at their lowest found, and apart, from runs that aren't among those timed here. Atoms count as bonded within 1.22 times the sum of their covalent radii plus 0.1 Å, and hollows of different stacking aren't told apart.", "search": "The learned potential PET-MAD began 18 scans and 40 guesses with the bonds half made, and refined the lowest, which it also tried at 24 other places. Another learned potential climbed from 32 copies of the lowest tops. DFT tried 3 of the lowest paths, and a lower one may exist. Moves between sites and conformers are taken to be faster than the step. One calculator jumped between all these structures, which is the likely cause of any warning on its trajectory's energy.", "known_errors": ["Against 15 barriers of small molecules on Ru, Rh, Ir and NiAl, derived from measurements (three are those of functionals that match molecular beams, one of them RPBE), the mean absolute error was 0.41 eV (46% of the mean size) in rev-vdW-DF2, 0.50 (55%) in r²SCAN+rVV10, 0.35 (39%) in optB88-vdW and 0.16 (18%) in RPBE. On average rev-vdW-DF2 put the 7 from the gas 0.56 eV (77%) too low, the 5 splittings on the surface 0.29 eV (31%) too low and the 3 recombinations 0.28 eV (22%) too high. In rev-vdW-DF2, 29 differences between them of over 0.2 eV (0.87 on average) were 58% off, and 86% had the right sign. So rev-vdW-DF2 missed our pass mark (0.2 eV and 25%, with differences under 50% off and 85% right in sign). RPBE met it. Trends between faces are barely tested. No measured case had a halogen, a precursor or a large ligand, or was on Mo or a silicide.", "In all 26 whole reactions that were checked against tabulated enthalpies (of metal halides, carbonyls and RuO₄), all four methods put the way from the gaseous precursor to the film too far uphill, by a mean 1.6 to 1.9 eV a molecule (47% to 57% of the mean size). Their spread doesn't show this error, and how it's shared among the steps is unknown.", "A random 162 steps were searched again on PET-MAD alone, about three times as hard and from another seed. In rev-vdW-DF2 its top was over 0.1 eV lower (about 14% of a typical barrier) in 24, and that much higher in 11. Only 10 of the lower ones were converged saddles that lead to the products, and those were at most 0.5 eV lower.", "As a test of the program alone, VASP made r²SCAN+rVV10 single points on the same structures for 1099 steps of smaller fragments without spin. Its barriers differed from our DFT code's by a mean 0.004 eV (0.6% of their mean size), and by at most 0.03."], "outcome": "The top is a saddle that was converged on DFT's forces, with a negative curvature along its mode. DFT relaxations from its two sides gave the structures before and after it. Those could stop at 0.05 eV/Å, so either may be a shelf and no true minimum.", "top_above_the_reactants_eV": {"rev-vdW-DF2": 1.0, "r²SCAN+rVV10": 1.0, "optB88-vdW": 1.07, "RPBE": 1.13, "range": "0.13 eV, 12% of their mean size (0.07 eV without RPBE)"}, "reaction_energy_eV": {"rev-vdW-DF2": -0.67, "r²SCAN+rVV10": -0.97, "optB88-vdW": -0.82, "RPBE": -0.85, "range": "0.30 eV, 36% of their mean size (0.30 eV without RPBE)", "signs": "agree"}, "rates": {"about": "By transition-state theory, at kT/h over the highest in free energy of the top and the two sides, with no tunnelling, diffusion or count of equivalent paths. Where two fragments meet, a constant is per site, and is to be multiplied by both coverages. The adsorbate's atoms vibrate harmonically on a rigid slab, with imaginary modes and those under 50 cm⁻¹ raised to that, which understates the entropy of what is loosely bound.", "°C": [200, 300, 400], "forward": {"rev-vdW-DF2_zero_point_change_to_the_top_eV": -0.14, "rev-vdW-DF2_prefactor_over_the_top_at_300_°C_per_s": "2.2e+12", "log10_rate_constant_per_s": {"rev-vdW-DF2": [3.1, 4.7, 5.9], "r²SCAN+rVV10": [3.1, 4.8, 5.9], "optB88-vdW": [2.4, 4.1, 5.4], "RPBE": [1.8, 3.6, 5.0], "range": [1.3, 1.2, 0.9], "range_without_RPBE": [0.7, 0.7, 0.5]}}, "backward": {"rev-vdW-DF2_zero_point_change_to_the_top_eV": 0.03, "rev-vdW-DF2_prefactor_over_the_top_at_300_°C_per_s": "2.8e+12", "log10_rate_constant_per_s": {"rev-vdW-DF2": [-5.6, -2.5, -0.3], "r²SCAN+rVV10": [-8.9, -5.2, -2.6], "optB88-vdW": [-8.1, -4.5, -2.0], "RPBE": [-8.9, -5.2, -2.6], "range": [3.3, 2.7, 2.3], "range_without_RPBE": [3.3, 2.7, 2.3]}}}, "in_rev-vdW-DF2": {"apart": {"Hf(NH2)CpCl3*": "Hf to 1 Hf; Cl to 1 Hf (×3); N to 1 Hf", "HfCp(NH)Cl3*": "Hf to 1 Hf; Cl to 1 Hf (×3); N to 1 Hf", "H*": "H to 1 Hf"}, "along_the_path": {"before": {"eV_against_the_top_on_the_structures_mesh": -1.02, "parting_N15–H16_Å": 1.03, "bonded": "Hf to 1 Hf; Cl to 1 Hf (×3); N to 1 Hf"}, "top": {"eV_against_the_top_on_the_structures_mesh": 0.0, "parting_N15–H16_Å": 1.4, "bonded": "Hf to 3 Hf and 1 N; Cl to 1 Hf (×3); N to 1 Hf; H to 1 Hf and 1 N"}, "after": {"eV_against_the_top_on_the_structures_mesh": -0.35, "parting_N15–H16_Å": 2.25, "bonded": "Hf to 1 Hf; Cl to 1 Hf (×3); N to 1 Hf; H to 1 N"}}, "at_the_top": {"bonds_to_the_slab_Å": {"Hf1–N(s)": [2.65], "Hf1–Hf(s)": [3.49, 3.66, 3.79], "Cl12–Hf(s)": [2.6], "Cl13–Hf(s)": [2.58], "Cl14–Hf(s)": [2.58], "N15–Hf(s)": [2.21], "H16–N(s)": [1.29], "H16–Hf(s)": [2.17]}, "own_bonds_Å": {"Hf1–C2": 2.54, "Hf1–C4": 2.57, "C2–C4": 1.41, "Hf1–C6": 2.54, "C4–C6": 1.42, "Hf1–C8": 2.51, "C6–C8": 1.42, "Hf1–C10": 2.5, "C2–C10": 1.42, "C8–C10": 1.42, "Hf1–Cl12": 2.67, "Hf1–Cl13": 2.57, "Hf1–Cl14": 2.58, "Hf1–N15": 2.06}, "bader_charge_e": -0.99, "bader_charges_e": {"Hf1": 2.24, "C2": -0.14, "C4": -0.13, "C6": -0.14, "C8": -0.14, "C10": -0.14, "Cl12": -0.72, "Cl13": -0.71, "Cl14": -0.7, "N15": -1.41}, "work_function_eV": {"clean": 2.87, "with_it": 3.03}, "d_band_centre_of_the_bonded_atoms_when_clean_eV": 1.44, "largest_move_of_a_slab_atom_Å": 0.2, "wavenumbers_cm-1": "1397i 42 52 53 70 82 94 119 126 142 188 216 225 227 236 247 256 278 284 322 480 583 598 602 612 777 808 810 821 836 838 894 908 1012 1017 1060 1061 1134 1192 1253 1369 1373 1408 1434 1438 3135 3143 3153 3160 3170 3399", "structure_Å": "Hf1 0.00 0.00 2.83; C2 -1.37 0.59 4.89; H3 -2.38 0.97 4.76; C4 -1.02 -0.77 5.07; H5 -1.70 -1.61 5.07; C6 0.39 -0.85 5.20; H7 0.98 -1.76 5.30; C8 0.91 0.47 5.12; H9 1.96 0.75 5.16; C10 -0.18 1.36 4.93; H11 -0.11 2.44 4.80; Cl12 2.21 -1.47 2.57; Cl13 -1.14 -2.28 2.51; Cl14 1.74 1.87 2.48; N15 -1.36 1.33 2.05; H16 -0.84 2.30 1.19; H17 -2.07 1.81 2.62; Hf(s) -1.82 0.80 -0.04; Hf(s) 1.45 1.67 -0.08; Hf(s) -0.96 -2.25 -0.07; N(s) 0.21 -0.26 0.20; Hf(s) 2.16 -1.46 -0.03; N(s) -0.56 2.87 0.06"}}, "notes": ["Whatever has over nine atoms other than H is in a wider cell than the rest. Each energy is taken against its own cell's clean slab."], "run_times": ["a search for a fragment's poses with the learned potential PET-MAD (137 atoms): 967 s on 16 vCPUs (AMD EPYC).", "a search for a step's saddles with the learned potential PET-MAD (137 atoms): 1,021 s on 16 vCPUs (AMD EPYC).", "rev-vdW-DF2 search for a saddle and its ends in our DFT code, with the learned potential PET-MAD choosing the steps, 2 runs (137 atoms): 2,944 to 4,365 s each on 16 vCPUs (AMD EPYC, Intel Xeon).", "rev-vdW-DF2 relaxation of a slab in our DFT code (120 atoms): 125 s on 16 vCPUs (AMD EPYC).", "a run of our DFT code that needed more memory, 2 runs (120 to 137 atoms): 295 to 1,107 s each on 16 vCPUs (AMD EPYC, Intel Xeon).", "rev-vdW-DF2 single point on a slab in our DFT code, with a search for lower electronic states, 2 runs (120 to 137 atoms): 592 to 928 s each on 32 vCPUs (AMD EPYC).", "r²SCAN+rVV10 single point on a slab in our DFT code, with a search for lower electronic states, 2 runs (120 to 137 atoms): 399 to 899 s each on 16 vCPUs (AMD EPYC, Intel Xeon).", "optB88-vdW single point on a slab in our DFT code, with a search for lower electronic states, 2 runs (120 to 137 atoms): 169 to 219 s each on 16 vCPUs (AMD EPYC).", "RPBE single point on a slab in our DFT code, with a search for lower electronic states, 2 runs (120 to 137 atoms): 162 to 213 s each on 16 vCPUs (AMD EPYC, Intel Xeon).", "rev-vdW-DF2 single point on a slab in our DFT code, with a search for lower electronic states (120 atoms): 70 s on 16 vCPUs (AMD EPYC).", "searches for saddles and their ends with a learned potential, and not DFT (137 atoms): 24 s on one shared H100.", "rev-vdW-DF2 force constants of an adsorbate by finite differences in our DFT code, 3 runs (137 atoms): 1,840 to 3,987 s each on 16 vCPUs (AMD EPYC, Intel Xeon)."]}